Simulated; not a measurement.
{"formula": "VBO3", "space_group": "R-3c", "property": "relaxed structure and ground state", "method": {"name": "r²SCAN+U (U = 1 eV on V)", "program": "dft", "in_general": "The crystal is relaxed with density functional theory in a plane-wave PAW code, using r²SCAN+U, with spin. That is r²SCAN, a meta-GGA functional, with Dudarev's U of 1.4 eV on Ti, 1 eV on V, 1 eV on Cr, 1.7 eV on Mn, 2.5 eV on Fe, 2.3 eV on Co, 2.4 eV on Ni, 2.7 eV on Mo and 3 eV on W. DFT starts from a learned potential's guess (PET-MAD or PET-OMat) where that lies near the starting structure, and from the starting structure too where the guess goes far. A few collinear magnetic orders are tried wherever a moment survives, and the relaxation keeps the starting symmetry unless such an order, or an order of the orbitals, lowers it. All this is at 0 K, for perfectly ordered crystals, without zero-point energy, spin–orbit coupling or long-range dispersion forces. Each U acts on the metal's d orbitals, made orthogonal to its neighbours' orbitals. Shinagawa et al. fitted the values to oxides' enthalpies and cathodes' voltages (2026, arXiv:2611.35542), and we refitted V's and Fe's to measured enthalpies, since theirs act on other orbitals and are too strong on these. With a U the d electrons can settle in several states. So where a magnetic ion's electrons have a choice of orbitals, or a magnet has little or no gap, the DFT code searches for the lowest state within the cell. Where its orbitals have less symmetry than the crystal, the atoms are free to follow. Bonding puts some charge into orbitals that are formally empty, most often under 0.4 of an electron for each orbital and spin, but up to about 0.75 in those that point at the anions around trivalent or tetravalent Mn or Ni. So a d shell's printed occupations add up to more than its ion's count, by about 0.3 for a divalent ion in an oxide, 1 for a trivalent one, 2 for a tetravalent one, and 2 to 4.5 where it is formally empty.", "caveats": ["The reference energies of O₂, F₂, Cl₂ and each metal with a U, and most values of U, were fitted to measured formation enthalpies, which may have included this crystal's."]}, "caution": "Some of these results are doubtful; see the notes after them.", "values": {"volume_Å3_per_atom": 9.0, "density_g_per_cm3": 4.05, "formation_energy_eV_per_atom": -2.639, "band_gap_eV": 1.13, "least_direct_gap_eV": 1.21, "magnetic_order": "ferromagnetic", "net_spin_moment_μB_per_formula_unit": 2.0, "largest_atomic_spin_moment_μB": 1.61}, "structure": {"cell": {"a": 4.628, "c": 14.55}, "sites": [["V", "6b", 0, 0, 0], ["B", "6a", 0, 0, 0.25], ["O", "18e", 0.2976, 0, 0.25]], "relaxed_in": "r²SCAN+U (U = 1 eV on V)", "starting_structure": "a measured one from the Crystallography Open Database", "before_relaxation": {"space_group": "R-3c", "cell": {"a": 4.62, "c": 14.509}, "sites": [["V", "6b", 0, 0, 0], ["B", "6a", 0, 0, 0.25], ["O", "18e", 0.3003, 0, 0.25]]}}, "measured": ["Measured at an unlisted temperature: a = 4.620 Å and c = 14.509 Å (Huppertz and Haberer, Zeitschrift für Naturforschung B 63, 713, 2008; COD 7209472). That crystal was made under high pressure. The relaxed volume is 0.6% larger. In the measured cell, the relaxed fractional coordinates put every atom within 0.02 Å of its measured place."], "notes_on_the_results": {"notes": ["Relaxed VBO₃: space group R-3c, 10 atoms in the primitive cell, 9.00 Å³ per atom, 4.05 g/cm³", "Neighbours: V has 6 O at 2.03 Å [VO₆ octahedron]. B has 3 O at 1.38 Å. O has 1 B at 1.38 Å and 2 V at 2.03 Å. The shortest V–V distance is 3.61 Å.", "Formation energy: −2.639 eV per atom, from V's fitted energy, α-rhombohedral B (space group R-3m) and O₂'s fitted energy.", "Magnetism: ferromagnetic, with a net moment of 2.00 μB per formula unit (μ₀M = 0.518 T). The moments within atomic spheres, whose radii are about 0.4 of each atom's shortest bond and so grow with it, are V 1.61 μB.", "This is the lowest state found from eight collinear starts. On the structure relaxed from parallel spins, rougher runs with fewer k-points give the states these energies in meV per V, by the share of V–V pairs that are opposed: parallel, 0; 1/6 at 3.61 Å and 1/3 at 4.63 Å, +3.6; 1/3 at 3.61 Å and 2/3 at 4.63 Å, +7.2; half at 3.61 Å and 2/3 at 4.63 Å, +9.8; all at 3.61 Å and none at 4.63 Å, +22. With each relaxed and with the full k-points, the best other state of short period lies 7.1 meV per V higher. An order that turns over less often, as with two layers up and two down, or unevenly, as with one spin in four, lies closer to parallel spins, at +3.6 meV per V with the full k-points, but isn't counted as the best other state. The list leaves out further states, from +10.6 up.", "Occupations of the d shells' natural orbitals, out of 1 for each spin, with U = 1 eV on V: V, majority 0.99 × 2, 0.24 × 2, 0.14 and minority 0.20 × 2, 0.09, 0.05 × 2.", "These electrons may settle in several states, and this is the lowest that a search found in this cell.", "Band gap (r²SCAN+U): 1.13 eV, indirect, from a point near k = (0, 0.28, 0.75) to Γ. Both edges belong to the majority spin. The least direct gap within one spin is 1.21 eV, at Γ. Here k is in the reciprocal axes of the conventional cell."]}, "run_times": {"this_calculation": ["The learned potential PET-OMat, first guess at the structure, which DFT may not use (10 atoms): 8 s on 4 vCPUs (AMD EPYC).", "r²SCAN+U single point, 17 runs: from 3 s (10 atoms, 108 k-points, light settings) to 92 s (20 atoms, 256 k-points, spin-polarised) on 4 vCPUs, summing to 3.4 min.", "r²SCAN+U single point (40 atoms, 128 k-points, spin-polarised): 26 s on 16 vCPUs (AMD EPYC).", "r²SCAN+U search for the lowest filling of the orbitals, 2 runs (10 atoms, 25 k-points, spin-polarised, light settings): 2 to 5 s each on 4 vCPUs.", "r²SCAN+U relaxation (10 atoms, 100 k-points, spin-polarised, 6 steps): 32 s on 4 vCPUs (AMD EPYC 7R43).", "r²SCAN+U relaxation (20 atoms, 256 k-points, spin-polarised, 5 steps): 54 s on 16 vCPUs (AMD EPYC).", "r²SCAN+U single point with band energies, 3 runs (10 atoms, 8×8×8 k-mesh, spin-polarised): from 7 s (bands at 91 k-points) to 14 s (bands at 15 k-points) on 4 vCPUs, summing to 32 s.", "Together these used 40 vCPU-minutes."]}}